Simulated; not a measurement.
{"formula": "LiH3As2O7", "space_group": "C2/m", "property": "effective masses", "method": {"name": "r²SCAN without spin–orbit coupling or phonons, as the bare bands' conductivity masses, averaged over each edge's carriers at 300 K", "program": "The DFT code and BoltzTraP2 26.3.1", "known_error": "We have no test on bands as narrow as its holes', whose masses depend strongly on the functional, and whose real carriers often hop as small polarons, while in our tests the electrons' masses of 12 semiconductors were 8% off HSE06's."}, "notes": ["A carrier's mass is the harmonic mean over directions.", "The distance to the next band is the least at one k-point, among the states within 0.1 eV of the edge.", "A density-of-states mass gives the effective density of states at 300 K, and can lie under the conductivity mass where a band isn't parabolic.", "Values are capped at 50 mₑ. A heavier mass is only rough, and the interpolation's noise can make it far too light.", "Coordinates of k are in the reciprocal axes of the conventional cell.", "The remaining notes are on the crystal's structure and ground state.", "The gap in r²SCAN is typically 20 to 30% too narrow, by our tests."], "caution": "Some of these results are doubtful; see the notes after them.", "values": {"electron_mass_mₑ": 0.56, "electron_masses_by_direction_mₑ": {"at 3° from the normal to the bc plane": 0.54, "along b": 0.56, "at 3° from c": 0.59}, "electron_density_of_states_mass_mₑ": 0.55, "effective_density_of_conduction_states_at_300_K_per_cm3": 1e+19, "conduction_bottom_at": "Γ", "distance_to_the_next_conduction_band_eV": 1.55, "hole_mass_mₑ": 21, "hole_masses_by_direction_mₑ": {"normal to the bc plane": 12, "along c": 21, "along b": "over 50"}, "hole_density_of_states_mass_mₑ": 16, "effective_density_of_valence_states_at_300_K_per_cm3": 1.6e+21, "valence_top_at": "near k = (0.09, 0.03, 0.35)", "distance_to_the_next_valence_band_eV": 0.01}, "structure": {"cell": {"a": 11.465, "b": 9.175, "c": 5.62, "beta": 115.52}, "sites": [["Li", "4g", 0, 0.1512, 0], ["H", "4i", 0.3121, 0, 0.6743], ["H", "8j", 0.1309, 0.1522, 0.5058], ["As", "4h", 0, 0.3472, 0.5], ["As", "4i", 0.2707, 0, 0.0443], ["O", "4i", 0.1336, 0, 0.0674], ["O", "4i", 0.2325, 0, 0.7106], ["O", "4i", 0.4233, 0, 0.5902], ["O", "8j", 0.0747, 0.2197, 0.3709], ["O", "8j", 0.1368, 0.346, 0.8389]], "relaxed_in": "r²SCAN", "starting_structure": "a measured one from the Crystallography Open Database"}, "ground_state": {"method": "r²SCAN", "program": "dft", "energy_above_hull_meV_per_atom": 0, "magnetic_order": "none"}, "notes_on_the_results": {"notes": ["Holes, whose edge lies at a point near k = (0.09, 0.03, 0.35): 12.3 mₑ normal to the bc plane, 21.3 along c and 61 along b, with a harmonic mean of 20.7. Their density-of-states mass, with all bands and valleys, is 16.3 mₑ. At the edge's own wavevector, the next band lies 0.16 eV lower. Among the states within 0.1 eV of the edge, that vertical distance falls to about 0.01 eV.", "HSE06 puts the valence top at zone-boundary point k = (0, 0, 0.5), so the holes' masses may differ from these."]}, "run_times": {"this_property": ["r²SCAN single point with band energies, 5 runs (26 atoms, 36 k-points): from 8 s (bands at 60 k-points) to 26 s (bands at 288 k-points) on 16 vCPUs (AMD EPYC), summing to 80 s.", "r²SCAN single point with band energies (26 atoms, 36 k-points, bands at 1 k-point): 20 s on 4 vCPUs (Intel Xeon).", "BoltzTraP2, band interpolation and Boltzmann transport (26 atoms, 9 bands, 578 irreducible k-points): 7 s on 4 vCPUs (Intel Xeon).", "Together these used 23 vCPU-minutes."]}}